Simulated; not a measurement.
{"material": "amorphous La₄₇Al₂₈Hf₂₅ oxide", "nominal_atomic_percent": {"Al": 10.67, "Hf": 9.52, "La": 17.9, "O": 61.9}, "how_its_cells_were_made": "The learned potential PET-MAD-S 1.6 cooled 6 melts of about 98 atoms (starting temperature 4100 to 4500 K) at 91 to 98 K/ps, with its pressure corrected to DFT's, to 45% of their starting temperature, and then to 300 K in a few ps. VASP, in r²SCAN+rVV10 without spin, then relaxed each glass's atoms and volume at 0 K. Springs kept the hot anions from pairing. So fast a quench leaves more disorder than a real glass has, and the composition may really crystallise or unmix.", "cell": "Number 4 of 6. One cell's values scatter about the glass's.", "atoms_in_the_cell": {"Al": 11, "Hf": 9, "La": 17, "O": 60}, "structure": {"method": "A learned potential's quench, last relaxed in r²SCAN+rVV10 by our DFT code.", "cubic_cell_side_angstrom": 11.143, "positions_angstrom": {"Al": [[8.22, 4.5, 3.37], [5.58, 0.16, 9.5], [5.8, 10.11, 3.8], [0.7, 5.23, 8.54], [5.7, 5.18, 6.8], [0.16, 5.57, 3.91], [0.87, 9.62, 4.27], [0.66, 1.03, 5.69], [9.16, 2.74, 0.97], [10.88, 2.74, 9.95], [1.85, 7.52, 2.44]], "Hf": [[1.36, 8.17, 10.21], [1.01, 2.99, 1.78], [8.78, 0.87, 8.73], [8.46, 6.59, 8.28], [5.16, 6.6, 3.56], [2.9, 1.92, 10.65], [5.15, 7.71, 8.99], [6.79, 5.83, 0.84], [0.73, 0.09, 9.02]], "La": [[0.23, 10.69, 1.2], [8.55, 9.16, 10.73], [2.91, 3.17, 7.51], [9.37, 3.78, 6.31], [4.05, 9.38, 0.61], [8.74, 8.09, 3.36], [9.17, 0.78, 3.65], [2.74, 7.0, 5.99], [10.58, 8.8, 6.91], [3.34, 10.42, 7.15], [3.18, 0.67, 3.73], [10.2, 6.08, 0.35], [5.79, 2.05, 1.66], [3.58, 5.47, 10.86], [6.16, 1.76, 5.72], [6.57, 3.65, 9.19], [6.93, 9.35, 6.62]], "O": [[0.54, 11.03, 6.99], [0.72, 0.24, 4.07], [4.78, 10.66, 5.16], [6.11, 8.37, 3.71], [9.8, 7.78, 9.15], [4.66, 0.91, 10.88], [7.14, 8.13, 8.71], [7.04, 5.8, 3.13], [4.7, 8.44, 7.12], [5.67, 7.26, 10.98], [10.62, 1.7, 8.46], [5.17, 5.74, 8.41], [10.41, 2.0, 5.42], [8.51, 7.67, 6.44], [0.93, 6.18, 9.99], [10.12, 10.74, 10.0], [2.38, 1.5, 5.85], [2.34, 1.35, 1.67], [5.03, 10.69, 2.35], [10.83, 3.77, 0.39], [7.87, 2.27, 7.58], [8.3, 7.28, 1.16], [2.5, 3.66, 0.61], [1.98, 10.14, 10.8], [0.81, 1.49, 10.71], [7.27, 0.19, 9.94], [1.61, 9.26, 2.72], [10.95, 8.42, 0.33], [7.89, 5.6, 10.07], [10.34, 9.24, 4.58], [1.22, 9.21, 8.5], [4.88, 5.84, 1.77], [1.01, 3.62, 9.08], [7.43, 5.09, 7.16], [2.52, 7.52, 0.83], [4.96, 5.9, 5.42], [3.18, 7.1, 3.56], [7.86, 3.1, 4.4], [9.05, 2.49, 10.32], [3.97, 3.28, 9.59], [0.66, 6.57, 5.25], [8.53, 4.33, 1.61], [5.39, 0.54, 7.79], [7.92, 1.7, 1.76], [1.96, 9.22, 5.56], [2.56, 1.01, 8.8], [9.58, 5.25, 4.18], [2.04, 5.35, 7.43], [3.24, 7.56, 9.55], [10.46, 1.81, 1.93], [5.19, 3.5, 6.89], [9.18, 9.96, 2.01], [7.32, 10.73, 4.47], [6.01, 4.04, 0.24], [4.93, 9.69, 9.66], [0.31, 6.62, 2.48], [10.17, 5.34, 7.97], [8.76, 10.49, 7.44], [4.92, 2.16, 3.78], [0.97, 4.07, 3.39]]}}, "density": {"method": "The volume that VASP's r²SCAN+rVV10 gave after the learned potential's quench.", "known_error": "It was 4% from the measured density (root mean square) in 45 oxide glasses and dense films.", "g_per_cm3": 6.27}, "thermal_conductivity": {"method": "Calculated by the harmonic theory of Allen and Feldman, in r²SCAN+rVV10 without spin, by our plane-wave PAW DFT code. That relaxed the cell's atoms again at its volume, to 0.003 eV/Å, and found its force constants by perturbation theory, at 500 eV and Γ. They were interpolated to 4×4×4 wavevectors, with the long-ranged forces of the Born charges. A mode's diffusivity sums its couplings to the others by the heat flux, and we gave that sum's delta function a Gaussian's standard deviation of 1.1 meV, which is four spacings of the lower half of the modes. The modes have Bose–Einstein statistics, and the structure is frozen at every temperature. Anharmonicity, the long free paths of sound waves, any electrons' heat and a film's interfaces are left out.", "known_error": "It usually reads low, and it failed its check on films. For about 55 bulk oxide glasses at room temperature, it gave a median 0.8 of the measured value, and 0.65 to 1.1 for eight in ten. About a quarter of those were measured as diffusivities, which we multiplied by our own heat capacities. For 19 oxide and nitride films the median was 0.8 too, but that range was 0.5 to 1.6, and it predicted the changes between one laboratory's films no better than assuming none. In–Zn and In–Ga–Zn oxides read 0.45 to 0.75, and no oxide of Hf or Zr could be checked. Other temperatures are nearly unchecked, and the cold values can be much lower still, as Si₃N₄'s was at 100 K.", "at_300_k_w_per_m_k": 0.749, "along_x_y_and_z_at_300_k_w_per_m_k": [0.773, 0.729, 0.746], "by_temperature_w_per_m_k": {"100 K": 0.385, "150 K": 0.525, "200 K": 0.626, "250 K": 0.698, "300 K": 0.749, "400 K": 0.812, "500 K": 0.847, "600 K": 0.868}}, "dielectric_response": {"method": "Perturbation theory in r²SCAN+rVV10 by our DFT code, on a shifted 2×2×2 mesh, with the ions' part from the harmonic modes at Γ. One soft mode can dominate that part in a cell.", "known_error": "These weren't themselves checked against measurements. In 356 oxide cells both constants were a median 2% above those of a method in VASP, whose static constant erred by about 25% against measured oxides. That one was 1.6 to 1.8 times too high for five of nine films with much La or Zr, and only 0.4 to 0.6 of the four highest measured constants, those of Nb₂O₅, SrTa₂O₆, LaLuO₃ and a bismuth borate.", "electronic_dielectric_constant": 3.84, "static_dielectric_constant": 21.0, "mean_born_charges_e": {"Al": 2.76, "Hf": 4.68, "La": 4.08, "O": -2.36}}, "run_times": ["r²SCAN+rVV10 relaxation, perturbation theory with a field and Allen–Feldman sums in our DFT code (97 atoms): 642 s on 16 vCPUs (AMD EPYC)."]}